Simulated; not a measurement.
{"formula": "Y8S7", "space_group": "Fm-3m", "property": "relaxed structure and formation energy", "method": {"name": "r²SCAN", "program": "dft", "known_error": "On compounds other than oxides and halides in our tests, it missed measured formation enthalpies by 0.06 eV per atom and volumes by 1.6% on average. Its competing phases and elements may have used any of our builds. Put on one zero, their energies agreed within 0.13 meV per atom in nine of ten, but about one magnetic run in fifty ended in another state."}, "notes": ["A learned potential took the relaxation's first steps, and DFT finished it. No distortion of lower symmetry was looked for, except any that an order of spins or orbitals brings, so the crystal may be unstable against one.", "The hull is built from a list of measured and predicted phases of these elements, in the same method. Most of those were relaxed by a learned potential and then loosely by DFT, which in a few left the potential's cell as it was.", "In our tests the cohesive energies of 22 transition metals missed by 0.4 eV per atom on average, and a compound carries its elements' errors in proportion.", "The states at the Fermi level are averaged over about 0.1 eV.", "A label such as Y1 counts that element's sites, in the structure's order.", "The formation energy is relative to hcp Y (ferromagnetic in r²SCAN, unlike the real metal; the moments lower that metal by about 40 meV per Y atom) and orthorhombic S₈.", "Our list of phases has no other structure of this formula, so none was compared."], "structure": {"cell": {"a": 11.004}, "sites": [["Y", "8c", 0.25, 0.25, 0.25], ["Y", "24e", 0.2471, 0, 0], ["S", "4a", 0, 0, 0], ["S", "24d", 0, 0.25, 0.25]], "relaxed_in": "r²SCAN", "before_relaxation": {"source": "a guess, made by putting other elements into another crystal's structure, and relaxing or resizing it with learned potentials", "space_group": "Fm-3m", "cell": {"a": 11.025}, "sites": [["Y", "8c", 0.25, 0.25, 0.25], ["Y", "24e", 0.2559, 0, 0], ["S", "4a", 0, 0, 0], ["S", "24d", 0, 0.25, 0.25]]}}, "values": {"formation_energy_eV_per_atom": -2.119, "energy_above_hull_meV_per_atom": 2, "cohesive_energy_eV_per_atom": 5.69, "band_gap_eV": 0.0, "states_at_fermi_level_per_eV_per_atom": 0.54, "unenhanced_sommerfeld_coefficient_mJ_per_K2_per_mol_of_atoms": 1.27, "density_g_per_cm3": 4.66, "volume_Å3_per_atom": 22.21, "magnetic_order": "none", "dimensions_of_bonding": 3, "is_polar": false, "nearest_neighbours_Å": {"Y–S": 2.72}, "neighbours": {"Y1": "6 S at 2.75 Å [YS₆ octahedron]", "Y2": "5 S (1 at 2.72 and 4 at 2.75 Å) [YS₅ square pyramid]", "S1": "6 Y at 2.72 Å", "S2": "6 Y at 2.75 Å"}, "shortest_distances_of_other_pairs_Å": {"Y–Y": 3.84}, "lowest_mixture_of_other_formulas": [{"formula": "Y6S5", "space_group": "C2/m", "share_of_atoms": 0.733, "formation_energy_eV_per_atom": -2.068, "structure_is_from": "Alexandria"}, {"formula": "YS", "space_group": "Fm-3m", "share_of_atoms": 0.267, "formation_energy_eV_per_atom": -2.264, "structure_is_from": "the Materials Project"}], "energy_above_that_mixture_meV_per_atom": 2}, "notes_on_the_results": {"notes": ["Through its 6 S, Y1 shares edges with 12 Y, and corners with 6 Y (Y–S–Y 180°). Through its 5 S, Y2 shares edges with 8 Y, and corners with 9 Y (Y–S–Y 91 to 180°).", "The relaxed crystal is itself among the listed phases, one built by analogy with a form of Y₈P₄S₃.", "No lower state came from starting with parallel spins."]}, "run_times": {"relaxation_and_ground_state": ["The learned potential PET-MAD, first guess at the structure, which DFT may not use (15 atoms): 12 s on 4 vCPUs (AMD EPYC).", "r²SCAN single point, 5 runs (15 atoms): from 6 s (5×5×5 k-mesh, light settings) to 11 s (5×5×5 k-mesh, spin-polarised, light settings) on 4 vCPUs (AMD EPYC), summing to 46 s.", "r²SCAN relaxation (15 atoms, 5×5×5 k-mesh, 6 steps): 8 s on 16 vCPUs (AMD EPYC).", "r²SCAN single point with band energies (15 atoms, 5×5×5 k-mesh, bands at 47 k-points): 7 s on 16 vCPUs (AMD EPYC).", "Together these used 7.9 vCPU-minutes."]}}